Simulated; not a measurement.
{"formula": "Cr3Se4", "space_group": "C2/m", "property": "magnetic moments under pressure", "method": {"name": "r²SCAN, from cells of slightly less and more volume with the shape and atoms relaxed, at 0 K", "program": "dft", "known_error": "In our tests of r²SCAN on three strongly magnetic metals, the net moment's fall with pressure was within 12% of the measured one in two of them, but three times too small in YFe₂, and in 29 crystals whose d ln m/d ln V was 1 or more, another meta-GGA found no magnetic order in half, and typically differed by a factor of two in the rest."}, "notes": ["r²SCAN can give V, Cr or Mn moments that are too large, or that the real metal lacks, and may then make it far too soft. In one test, on ten metals in which a third or more of the atoms were of those elements and had at least 1 μB, three bulk moduli were 24 to 43% below the measured ones, and the rest within 18%.", "The remaining notes are on the crystal's structure and ground state.", "Without a U, r²SCAN can turn an insulating sulfide or selenide with moments into a metal, as r²SCAN did GaV₄S₈ in our tests, though most such metals had no gap in HSE06 either.", "r²SCAN can give a metal moments that are too large, or that the real one lacks, and can choose the wrong order.", "r²SCAN's large moments on Cr made several metals' volumes over 5% too large in our tests."], "structure": {"cell": {"a": 13.379, "b": 3.669, "c": 6.414, "beta": 117.13}, "sites": [["Cr", "2a", 0, 0, 0], ["Cr", "4i", 0.2615, 0, 0.2797], ["Se", "4i", 0.1243, 0, 0.4516], ["Se", "4i", 0.3657, 0, 0.022]], "relaxed_in": "r²SCAN", "starting_structure": "a calculated one from the Materials Project"}, "values": {"log_moment_slope_with_log_volume": 0.36, "hydrostatic_bulk_modulus_GPa": 69.6}, "ground_state": {"method": "r²SCAN", "program": "dft", "energy_above_hull_meV_per_atom": 0, "magnetic_order": "ferromagnetic"}, "notes_on_the_results": {"notes": ["With 2% less and more volume (steps of 0.02 in ln V), and the shape and atoms relaxed, in the same magnetic order, the pressure changes by +1.46 and −1.33 GPa, which is a bulk modulus of 69.6 GPa. Each 1% of volume changes a by 0.42%, b by 0.27% and c by 0.32%, and the angles too.", "The integral of the spin density's size, which is 1.64 μB per atom, changes by −0.71% when squeezed and by +0.72% when stretched, so d ln m/d ln V is 0.36. The net moment doesn't change."]}, "run_times": {"this_property": ["r²SCAN relaxation in a fixed cell, 7 runs (7 atoms, 648 k-points, spin-polarised): from 25 s (2 steps) to 42 s (3 steps) on 16 vCPUs (AMD EPYC), summing to 4.1 min."]}}